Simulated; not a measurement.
{"formula": "MgRh2Bi4", "space_group": "R-3m", "property": "electric field gradients and quadrupole couplings", "method": {"name": "r²SCAN+rVV10", "program": "dft", "known_error": "In our tests on 74 crystals, 83 quadrupole couplings of various elements lay typically 10% from the measured ones, and within 25% four times in five, though small ones can be far off."}, "notes": ["The gradients are for atoms at rest. Vzz is the tensor's principal value of largest size. A coupling is the size of eQVzz/h, for the isotope's tabulated quadrupole moment Q (Stone, IAEA, INDC(NDS)-0833, 2021, and for Bi arXiv:2503.19488). A site's number counts its element's sites in the structure's order. The gradients are calculated with harder PAW data than usual, which can change the gradients at elements other than Bi by about a tenth.", "Spin–orbit coupling is left out, which can move the gradients at and beside Bi. In our tests it moved some heavy elements' by next to nothing, and Bi's in Bi₂Se₃ by over half."], "caution": "Some of these results are doubtful; see the notes after them.", "values": {"sites": {"Mg": {"Vzz_1e21_V_per_m2": -2.72, "asymmetry": 0.0, "isotope": "25Mg", "quadrupole_coupling_size_MHz": 13.1, "highest_NQR_line_MHz": 3.93}, "Rh": {"Vzz_1e21_V_per_m2": 2.18, "asymmetry": 0.0}, "Bi1": {"Vzz_1e21_V_per_m2": 33.0, "asymmetry": 0.0, "Vzz_axis": "along c (towards a neighbouring Rh)", "isotope": "209Bi", "quadrupole_coupling_size_MHz": 336, "highest_NQR_line_MHz": 56.1}, "Bi2": {"Vzz_1e21_V_per_m2": 4.71, "asymmetry": 0.0, "Vzz_axis": "along c", "isotope": "209Bi", "quadrupole_coupling_size_MHz": 48.1, "highest_NQR_line_MHz": 8.02}}}, "structure": {"cell": {"a": 4.509, "c": 28.694}, "sites": [["Mg", "3a", 0, 0, 0], ["Rh", "6c", 0, 0, 0.0948], ["Bi", "6c", 0, 0, 0.2028], ["Bi", "6c", 0, 0, 0.3883]], "relaxed_in": "r²SCAN+rVV10", "starting_structure": "a calculated one from the Alexandria database"}, "ground_state": {"method": "r²SCAN+rVV10", "program": "dft", "energy_above_hull_meV_per_atom": 54, "magnetic_order": "none"}, "notes_on_the_results": {"notes": ["At Bi2, a coarser mesh of k-points changes the gradient by 7%.", "By Löwdin's projections, Bi1's p orbital along the axis of Vzz holds 0.94 electrons, and the two across it 1.04 each on average; Bi2's p orbital along the axis of Vzz holds 1.20 electrons, and the two across it 1.20 each on average. These counts move charge from anions to cations, so they compare only between sites with like neighbours, and to about 0.03 electron. In our tests an imbalance of under 0.2 electron followed the gradient poorly.", "At Mg and Rh, a coarser mesh of k-points may change the gradient by up to a quarter, or by 0.04 × 10²¹ V/m² where it is small."]}, "run_times": {"this_property": ["r²SCAN+rVV10 single point with electric field gradients, 2 runs (7 atoms, 800 eV cutoff): 25 s (1,372 k-points) and 36 s (2,700 k-points) on 16 vCPUs (AMD EPYC).", "r²SCAN+rVV10 single point (7 atoms, 578 k-points): 25 s on 4 vCPUs (AMD EPYC).", "Together these used 18 vCPU-minutes."]}}